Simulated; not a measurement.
{"formula": "LiTi2O4", "space_group": "Fd-3m", "property": "the optical frequencies, with the atoms that move in each", "method": {"name": "lattice dynamics at Γ, starting from the crystal as relaxed in revPBE", "program": "our DFT code", "run_in": "revPBE", "as_run": ["Our DFT code calculated the vibrations at Γ by perturbation theory in revPBE, for the relaxed crystal."], "in_general": "The harmonic frequencies at the zone centre of the primitive cell are calculated in the ground state's own method and magnetic order, for a metal or an insulator. They leave out the longitudinal shift, anharmonicity and the rest of the zone, so they can't show that a crystal is stable. Against 15 or more crystals' measurements, r²SCAN's and HSE06's highest frequency was typically 2 or 3% off, more if soft. Our DFT code gives the force constants, or VASP the forces on displaced atoms, from which our own scripts take them. The scripts impose the crystal's symmetry and the acoustic sum rule, and find the modes."}, "notes": ["Our DFT code calculated the vibrations at Γ by perturbation theory in revPBE, for the relaxed crystal."], "values": {"lowest_optical_vibration_at_Γ_in_cm⁻¹": 115, "highest_vibration_at_Γ_without_the_longitudinal_shift_in_cm⁻¹": 608}, "structure": {"origin_choice": 2, "cell": {"a": 8.505}, "sites": [["Li", "8a", 0.125, 0.125, 0.125], ["Ti", "16d", 0.5, 0.5, 0.5], ["O", "32e", 0.263, 0.263, 0.263]], "relaxed_in": "revPBE", "starting_structure": "a measured one from the Crystallography Open Database"}, "notes_on_the_results": {"notes": ["Optical vibrations at Γ in cm⁻¹, each with the element that has the largest share of its kinetic energy: 115 (×3, 93% Ti), 179 (×2, 100% Ti), 257 (×3, 66% Ti), 322 (×3, 93% O), 335 (×2, 100% O), 339 (×3, 91% Li), 342 (×3, 57% Li), 372 (×3, 100% O), 393 (×3, 66% O), 437 (×3, 91% O), 450 (×2, 100% O), 484 (85% Ti), 516 (×3, 100% O), 537 (×3, 57% O), 567 (85% O), 608 (100% O).", "Each element's frequency in cm⁻¹, if one of its atoms moved in every primitive cell, all in step, with the other atoms held, as a root mean square over sites and directions: Li 338, Ti 290 and O 423. The root mean square of all the frequencies at Γ, with the three acoustic ones as zero, is 377 cm⁻¹."]}, "run_times": {"this_calculation": ["Our DFT code, revPBE DFPT Γ-point phonons with their ground state (14 atoms, 8×8×8 k-mesh): 45 s on 16 vCPUs (AMD EPYC)."]}}